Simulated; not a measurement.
{"material": "Pm-3m PrMg(110) on Fm-3m Co₂MnGe(110)", "family": "joints between two conductors", "design": {"substrate": "Co2MnGe", "film": "PrMg", "fit": 1}, "method": "One abrupt interface between two stoichiometric slabs in vacuum, at 0 K, with the film strained to the substrate. Indices are on the axes of each space group's standard setting. Each crystal was relaxed beforehand in r²SCAN+rVV10 in VASP. The learned potential PET-MAD ranked its faces and endings, and with D3 chose the arrangement, and but for magnetic metals and some other magnets set the film's thinning and inner displacements and each slab's far face, which DFT holds as they are. r²SCAN+rVV10 in our DFT code (PAW, 480 eV, dipole correction) relaxed up to 6 Å on each side of the interface, and the same atoms of each slab alone, for up to three pairs of endings. The values are those of the pair with the highest work of separation less the cost of its two cuts, which is the potential's less what the bare slabs gain in DFT.", "check_against_measurements": {"summary": "The works were compared with published values for 30 pairs. The 6 pairs of solid elements, whose values rest on estimated surface energies, were 0.27 J/m² off (root mean square), but the 24 of a metal on a carbide, nitride or boride, mostly measured as liquid drops and then raised by 28% (the median by which the solid metals' calculated surface energies exceed their liquids' measured surface tensions), were 1.3 J/m² too high on average, and their differences hardly beat predicting none (1.15 against 1.26 J/m²). The work functions of 41 faces, nearly all of elements, were 0.31 eV off, and 0.11 eV too low on average. Works between other compounds, and the distance, are unchecked. About a fifth of the library was added after this comparison: most of its magnets, ordered alloys and semimetals, every crystal of over 24 atoms, and those with Pr, Nd or a noble gas.", "properties": {"work of separation": {"bar": "missed, with an error in a change of 1.18 J/m², against a bar of 0.45 and 1.44 for predicting no change", "least_change_taken_as_resolved": "1.45 J/m²"}, "contact potential": {"bar": "missed, with an error in a change of 0.41 eV, against a bar of 0.30 and 0.82 for predicting no change", "least_change_taken_as_resolved": "0.45 eV"}}}, "warnings": ["r²SCAN often makes a magnetic metal's moments too large, as it may Co₂MnGe's.", "The 4f electrons of Pr are held in the core, as for a trivalent atom, by pslibrary's PAW files with an added f projector that was set by agreement with VASP.", "Nothing tests how far the two crystals would react in time, or whether this interface could be grown. Other faces, endings or oxygen contents can give very different values."], "substrate": {"formula": "Co2MnGe", "space_group": "Fm-3m", "lattice_lengths_A": [5.669, 5.669, 5.669], "face": "(110)", "cells_in_the_ending": 1, "outer_planes_before_relaxing": "Co₂MnGe, Co₂MnGe at 2.0 Å", "on_the_relaxed_bare_face": "each element's outermost atom lies at a depth of 0.0 Å for Mn, 0.0 Å for Ge and 0.0 Å for Co", "bare_work_function_eV": 4.69}, "film": {"formula": "PrMg", "space_group": "Pm-3m", "lattice_lengths_A": [3.909, 3.909, 3.909], "face": "(110)", "cells_in_the_ending": 1, "outer_planes_before_relaxing": "PrMg, PrMg at 2.8 Å", "on_the_relaxed_bare_face": "each element's outermost atom lies at a depth of 0.0 Å for Mg and 0.2 Å for Pr", "note": "The lattice lengths are the unstrained crystal's, and the bare levels the strained film's.", "bare_work_function_eV": 3.44}, "fit": "1 cell of PrMg(110) on 1 of Co₂MnGe(110), with [001] along [1-10], in 22.7 Å² and 34 atoms; the film is strained by +2.5% and +2.5% in the plane and −1.5% along its normal", "values": {"work_of_separation_J_per_m2": 2.47, "shortest_distance_across_A": 2.66, "contact_potential_eV": -1.25}, "standard_errors": {}, "definitions": {"work_of_separation_J_per_m2": "The energy to part the interface into two relaxed slabs, with the film still strained.", "shortest_distance_across_A": "The shortest distance between an atom of the substrate and one of the film.", "contact_potential_eV": "The film's work function less the substrate's, on the bare faces that join."}, "search": ["the learned potential PET-MAD, with D3's dispersion, relaxed 32 placings, and has a work of separation of 2.80 J/m² for this one", "Co₂MnGe ends, before relaxing and in one cell of its face, in Co₂MnGe, Co₂MnGe at 2.0 Å", "PrMg ends, before relaxing and in one cell of its face, in PrMg, PrMg at 2.8 Å", "the potential has no spin, and was given Ni in place of Co, Cr in place of Mn and La in place of Pr", "in the search, magnetic Co₂MnGe kept its bulk's structure throughout"], "other_endings": [], "bonding": "shortest distance across 2.66 Å (Pr–Mn, the film's atom first); contacts within 1.17 times their covalent radii and 0.7 Å of both atoms' shortest: Pr–Mn 4.4 per nm² at 2.66 Å, Mg–Co 8.8 per nm² at 2.69–2.70 Å, Mg–Ge 8.8 per nm² at 2.99–3.04 Å", "magnetism": ["bulk Co₂MnGe is ferromagnetic, with 1.0 µB on Co and 3.2 µB on Mn and 5.0 µB for each formula unit, which came lowest from 10 collinear starts in VASP's r²SCAN before it was relaxed, by 159 meV for each magnetic atom; longer and non-collinear orders weren't tried, and the real crystal's may differ", "in our DFT code's spheres, which differ from VASP's, its magnetic atoms nearest the interface have 1.2 µB on Co and 3.0 µB on Mn, against 1.4 µB on Co and 3.6 µB on Mn at the bare face; inside the slab they have 1.0 µB on Co and 3.2 µB on Mn", "with spins started as in the bulk, the joined cell has 32.5 µB, and its parts 32.7"], "moments_of_the_structures_atoms_bohr_magnetons": [1.4, 1.4, 3.52, -0.07, 1.08, 1.08, 3.15, -0.05, 1.05, 1.05, 3.16, -0.05, 1.05, 1.05, 3.14, -0.04, 1.12, 1.12, 3.17, -0.05, 1.18, 1.18, 3.04, -0.04, 0.25, 0.05, 0.04, -0.0, 0.01, 0.01, 0.06, 0.02, -0.08, -0.04], "structure": {"cell_A": [[4.009, 0.0, 0.0], [0.0, 5.669, 0.0], [0.0, 0.0, 38.4]], "symbols": "Co Co Mn Ge Co Co Mn Ge Co Co Mn Ge Co Co Mn Ge Co Co Mn Ge Co Co Mn Ge Pr Mg Pr Mg Pr Mg Pr Mg Pr Mg", "substrate_atoms": 24, "positions_from_the_learned_potential_A": [[0.0, 1.42, 7.51], [0.0, 4.25, 7.51], [2.0, 2.83, 7.51], [2.0, 0.0, 7.51], [2.0, 4.25, 9.51], [2.0, 1.42, 9.51], [0.0, 0.0, 9.51], [0.0, 2.83, 9.51], [0.0, 1.42, 11.52], [0.0, 4.25, 11.52], [2.0, 2.83, 11.52], [2.0, 0.0, 11.52], [2.0, 4.25, 13.52], [2.0, 1.42, 13.52], [0.0, 0.0, 13.52], [0.0, 2.83, 13.52], [0.0, 1.42, 15.53], [0.0, 4.25, 15.53], [2.0, 2.83, 15.53], [2.0, 0.0, 15.53], [2.0, 4.25, 17.53], [2.0, 1.42, 17.53], [0.0, 0.0, 17.53], [0.0, 2.83, 17.53], [0.04, 5.65, 30.87], [2.04, 2.82, 30.89], [0.04, 2.83, 28.19], [2.05, 5.66, 28.21], [0.04, 5.66, 25.42], [2.04, 2.82, 25.42], [0.04, 2.81, 22.71], [2.05, 5.64, 22.6], [0.05, 0.03, 19.82], [2.05, 2.86, 19.82]], "relaxed_positions_A": [[0.0, 1.42, 7.51], [0.0, 4.25, 7.51], [2.0, 2.83, 7.51], [2.0, 0.0, 7.51], [2.0, 4.25, 9.51], [2.0, 1.42, 9.51], [0.0, 0.0, 9.51], [0.0, 2.83, 9.51], [0.0, 1.42, 11.52], [0.0, 4.25, 11.52], [2.0, 2.83, 11.52], [2.0, 0.0, 11.52], [2.0, 4.25, 13.53], [2.0, 1.42, 13.53], [-0.0, 0.0, 13.52], [-0.0, 2.83, 13.5], [0.0, 1.44, 15.51], [0.0, 4.23, 15.51], [2.0, 2.83, 15.56], [2.0, 0.0, 15.53], [2.0, 4.26, 17.57], [2.0, 1.41, 17.58], [-0.0, 0.0, 17.36], [0.0, 2.83, 17.61], [0.05, 5.65, 30.99], [2.05, 2.81, 31.0], [0.05, 2.82, 28.3], [2.05, 5.66, 28.32], [0.05, 5.66, 25.53], [2.05, 2.82, 25.53], [0.04, 2.81, 22.8], [2.05, 5.64, 22.83], [0.05, 0.02, 20.02], [2.04, 2.85, 19.86]], "largest_force_eV_per_A": 0.045}, "run_times": ["structure search with the learned potential PET-MAD and D3 (34 atoms): 86 s on 16 vCPUs (Intel Xeon).", "r²SCAN+rVV10 relaxation of a slab in our DFT code, 2 runs (10 to 34 atoms): 41 to 855 s each on 16 vCPUs (AMD EPYC).", "r²SCAN+rVV10 single point of a slab in our DFT code, 2 runs (10 to 34 atoms): 32 to 540 s each on 16 vCPUs (AMD EPYC).", "r²SCAN+rVV10 relaxation of a slab in our DFT code (24 atoms): 83 s on 16 vCPUs (AMD EPYC).", "r²SCAN+rVV10 single point of a slab in our DFT code (24 atoms): 46 s on 16 vCPUs (AMD EPYC)."]}